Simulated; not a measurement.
{"formula": "Rb3Bi2USe6", "space_group": "C2/m", "property": "altermagnetism and spin splitting", "method": {"name": "r²SCAN+rVV10", "program": "dft", "known_error": "Its classing of a given order agreed with a second analysis for all 137 antiferromagnets in our tests, so it is as sure as the calculated order and structure."}, "notes": ["These values belong to the calculated collinear order, which may well not be the real one, and another order would have others.", "The values leave out spin–orbit coupling.", "The remaining notes are on the crystal's structure and ground state.", "A partly filled 5f shell has several states in r²SCAN, and a calculation can end in one that is up to 0.1 eV per atom above the lowest, with another gap and another ranking of the magnetic orders.", "The moments on uranium are the spins alone, without the orbital moment, which opposes the spin and is usually as large or larger. The real moments on uranium, and their order, may be quite different, or they may vanish.", "r²SCAN puts the filled 5f levels of uranium too high and the empty ones too low, so the real gap may be much wider than r²SCAN's.", "With spin–orbit coupling a gap in r²SCAN+rVV10 is usually too narrow, so it needn't be nearer the real one than the gap without.", "r²SCAN+rVV10 can choose the wrong magnetic order, or give one to a crystal that really has none."], "values": {"is_altermagnet": false, "largest_spin_moment_within_a_sphere_μB": 2.7}, "structure": {"cell": {"a": 7.485, "b": 12.962, "c": 8.281, "beta": 107.52}, "sites": [["Rb", "2a", 0, 0, 0], ["Rb", "4g", 0, 0.332, 0], ["Bi", "4h", 0, 0.1665, 0.5], ["U", "2d", 0, 0.5, 0.5], ["Se", "4i", 0.2352, 0, 0.7043], ["Se", "8j", 0.2343, 0.3335, 0.7038]], "relaxed_in": "r²SCAN+rVV10", "starting_structure": "a calculated one from the Alexandria database"}, "ground_state": {"method": "r²SCAN+rVV10", "program": "dft", "energy_above_hull_meV_per_atom": 9, "magnetic_order": "antiferromagnetic"}, "notes_on_the_results": {"notes": ["In the calculated order, spins are opposed in 2/3 of the U–U pairs at 7.48 Å and in all at 8.28 Å. The real crystal's pattern can be another.", "It isn't an altermagnet, since a translation takes one spin's atoms to the other's, which makes the two spins' bands the same at every k-point. None of the orders that were searched is one."]}}